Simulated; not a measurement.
{"material": "AuSn with Co on 1 of 10 Au sites and Zn on 2 of 10 Sn sites", "family": "alloyed compounds of solder joints and wire bonds", "design": {"compound": "AuSn", "pad_additive": "Co", "pad_percent": 10, "solder_additive": "Zn", "solder_percent": 20}, "formula": "Au9CoSn8Zn2", "started_from": "a measured structure of the plain compound (Zeitschrift für Physikalische Chemie, Abteilung B: Chemie der Elementarprozesse, Aufbau der Materie 14, 91, 1931; Crystallography Open Database 1510301)", "space_group_of_that_start": "P6_3/mmc", "method": "r²SCAN, at 0 K, with the cell and atoms relaxed and without spin–orbit coupling", "check_against_measurements": {"summary": "For plain compounds the change of volume passed its check against diffraction, where differences between two missed by 1.6 percentage points (root mean square, 106 crystals), or 2.1 for those of Fe and Co (19). So did an additive's effect on it in alloys without Fe or Co, missing by 0.8 in 10 series. The heat was compared with calorimetry on 52 crystals, and on 11 additions, whose effects it missed by 3.7 kJ for each mole of atoms, against a bar of 2.5, and the energy above rivals is unchecked.", "properties": {"change of volume": {"bar": "missed, with an error in an additive's effect of 1.01 percentage points in alloys with Fe or Co, the only ones that missed, against a bar of 1 and 1.7 for predicting no change", "least_change_taken_as_resolved": "2.2 percentage points"}, "heat of reaction": {"bar": "missed, with an error in a change of 11 kJ for each mole of atoms, against a bar of 8 and 27 for predicting no change", "least_change_taken_as_resolved": "11.1 kJ/mol of atoms"}}}, "warnings": "The compound is in the lowest of the ordered structures that were tried, which isn't always the one that is known, and it may form only when hot or under pressure. Most measured compounds of Cu, Ni, Fe and Co give out more heat than is calculated, so a positive heat needn't mean that one doesn't form. The rivals are the elements and a list of binary compounds, calculated in the same way, with no solid solutions or ternary compounds. Phonons aren't tested.", "volume_change_on_forming_from_the_solid_elements_percent": 1.42, "heat_of_formation_kJ_per_mole_of_atoms": -15.5, "energy_above_its_rivals_kJ_per_mole_of_atoms": 2.4, "rivals_lowest_mixture_by_shares_of_the_atoms": {"Co": 0.05, "AuSn": 0.6, "AuSn2": 0.15, "AuZn": 0.2}, "largest_move_of_an_atom_on_relaxing_angstrom": 0.41, "largest_strain_of_the_cells_shape_percent": 2.5, "passes_the_test_of_stability": true, "test_of_stability": "On relaxing, no atom moves by over 0.6 Å and the cell's shape strains by at most 12%. The crystal also lies at most 5 kJ for each mole of atoms above its rivals, or, if the compound without additives already lies above its own rivals, at most 5 kJ more than that.", "volume_cubic_angstrom_per_atom": 21.188, "density_g_per_cm3": 11.411, "structure_before_relaxing": {"cell_angstrom": [[6.891, 0.0, 0.0], [-0.0, 7.3566, 0.0], [-0.3462, -3.6783, 8.3616]], "symbols": ["Au", "Au", "Sn", "Sn", "Au", "Au", "Sn", "Sn", "Au", "Au", "Sn", "Zn", "Au", "Co", "Sn", "Sn", "Au", "Au", "Zn", "Sn"], "fractional_positions": [[0.7, 0.1, 0.7], [0.4, 0.2, 0.9], [0.35, 0.88333, 0.6], [0.05, 0.31667, 0.8], [0.5, 0.5, 0.5], [0.2, 0.6, 0.7], [0.15, 0.28333, 0.4], [0.85, 0.71667, 0.6], [0.9, 0.7, 0.9], [0.6, 0.8, 0.1], [0.55, 0.48333, 0.8], [0.25, 0.91667, 0.0], [0.3, 0.9, 0.3], [0.0, 0.0, 0.5], [0.95, 0.68333, 0.2], [0.65, 0.11667, 0.4], [0.1, 0.3, 0.1], [0.8, 0.4, 0.3], [0.75, 0.08333, 0.0], [0.45, 0.51667, 0.2]]}, "structure_after_relaxing": {"cell_angstrom": [[6.9924, 0.0079, -0.061], [0.0089, 7.2205, 0.1011], [-0.4298, -3.4974, 8.3481]], "symbols": ["Au", "Au", "Sn", "Sn", "Au", "Au", "Sn", "Sn", "Au", "Au", "Sn", "Zn", "Au", "Co", "Sn", "Sn", "Au", "Au", "Zn", "Sn"], "fractional_positions": [[0.69503, 0.09426, 0.6953], [0.42681, 0.16796, 0.92343], [0.32473, 0.89319, 0.60944], [0.05511, 0.28143, 0.78431], [0.5, 0.5, 0.5], [0.20674, 0.59435, 0.715], [0.13663, 0.27632, 0.40406], [0.86337, 0.72368, 0.59594], [0.90241, 0.71087, 0.90758], [0.57319, 0.83204, 0.07657], [0.55753, 0.47899, 0.80789], [0.22332, 0.91491, 0.00436], [0.30497, 0.90574, 0.3047], [-0.0, -0.0, 0.5], [0.94489, 0.71857, 0.21569], [0.67527, 0.10681, 0.39056], [0.09759, 0.28913, 0.09242], [0.79326, 0.40565, 0.285], [0.77668, 0.08509, -0.00436], [0.44247, 0.52101, 0.19211]]}, "additives_sites": "One ordered arrangement, the lowest that the learned potential PET-MAD found on relaxing candidates. It also gave the starting volume.", "moments_from_a_parallel_start_bohr_magnetons": [0.01, 0.01, -0.0, -0.01, 0.02, 0.0, -0.01, -0.01, 0.01, 0.01, 0.0, 0.0, 0.01, 1.14, -0.01, -0.0, 0.01, 0.0, 0.0, 0.0], "run_times": ["search of arrangements with the learned potential PET-MAD (20 atoms): 41 s on 16 vCPUs (AMD EPYC).", "r²SCAN relaxation of the cell (20 atoms): 1,915 s on 16 vCPUs (AMD EPYC).", "r²SCAN relaxation of the cell (20 atoms): 2,719 s on 60 vCPUs (Intel Xeon)."]}